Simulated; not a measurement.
{"formula": "Au3Sn2Sb2", "space_group": "C2/m", "property": "plasma frequency and Fermi velocity", "method": {"name": "r²SCAN+rVV10", "program": "The DFT code and BoltzTraP2 26.3.1", "known_error": "In our tests on 28 metals, its plasma frequencies missed the measured ones by 13% in the median and were mostly too high, most of all in the magnets Fe and FeSn, at 1.7 and 2.6 times the measured."}, "notes": ["BoltzTraP2 interpolated the bands from 2430 irreducible k-points. The sums over the Fermi surface are at 300 K, without spin–orbit coupling. The plasma frequency is Drude's, unscreened. All electrons are taken to have one mean free path λ, which isn't calculated. Correlations that make electrons heavier are left out."], "values": {"plasma_frequency_eV": 5.66, "rms_fermi_velocity_1e5_m_per_s": 8.94, "resistivity_times_mean_free_path_1e-16_ohm_m2": 14.5, "lowest_plasma_frequency_eV": 4.31, "highest_plasma_frequency_eV": 6.58, "resistivity_times_mean_free_path_along_best_axis_1e-16_ohm_m2": 11.2, "resistivity_times_mean_free_path_along_worst_axis_1e-16_ohm_m2": 22.3}, "structure": {"cell": {"a": 13.652, "b": 4.3, "c": 5.859, "beta": 94.41}, "sites": [["Au", "2a", 0, 0, 0], ["Au", "4i", 0.1841, 0, 0.7371], ["Sn", "4i", 0.1906, 0, 0.2523], ["Sb", "4i", 0.4504, 0, 0.2782]], "relaxed_in": "r²SCAN+rVV10", "starting_structure": "a calculated one from the Alexandria database"}, "ground_state": {"method": "r²SCAN+rVV10", "program": "dft", "energy_above_hull_meV_per_atom": 59, "magnetic_order": "none"}, "notes_on_the_results": {"notes": ["The plasma frequency is 6.58 eV along c, 5.86 along b and 4.31 normal to the bc plane, with a root mean square of 5.66. On their own k-mesh, these sums have 0.38 states per eV and atom at the Fermi level.", "The resistivity times λ is 11.2 × 10⁻¹⁶ Ω m² at 2° from c, 13.9 along b and 22.3 at 2° from the normal to the bc plane, with a harmonic mean of 14.5.", "The remaining notes are on the crystal's structure and ground state.", "Another structure of this formula, one from Alexandria in space group C2/m too but with its atoms arranged differently, lies 29 meV per atom below the crystal."]}, "run_times": {"this_property": ["r²SCAN+rVV10 single point with band energies, 8 runs (7 atoms, 270 k-points): from 7 s (bands at 328 k-points) to 39 s (bands at 861 k-points) on 16 vCPUs, summing to 2.2 min.", "BoltzTraP2, band interpolation and Boltzmann transport, 4 runs (7 atoms, 5 bands): from 9 s (124 irreducible k-points) to 32 s (2,430 irreducible k-points) on 4 vCPUs (Intel Xeon), summing to 69 s.", "Together these used 39 vCPU-minutes."]}}